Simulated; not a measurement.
{"formula": "BaFeO3", "space_group": "P6_3/mmc", "property": "relaxed structure and formation energy", "method": {"name": "r²SCAN+U (U = 2.5 eV on Fe)", "program": "dft", "known_error": "On oxides and halides with a U in our tests, it missed measured formation enthalpies by 0.03 eV per atom and volumes by 1% on average. Its competing phases and elements may have used any of our builds. Put on one zero, their energies agreed within 0.13 meV per atom in nine of ten, but about one magnetic run in fifty ended in another state."}, "notes": ["A learned potential took the relaxation's first steps, and DFT finished it. No distortion of lower symmetry was looked for, except any that an order of spins or orbitals brings, so the crystal may be unstable against one.", "The hull is built from a list of measured and predicted phases of these elements, in the same method. Most of those were relaxed by a learned potential and then loosely by DFT, which in a few left the potential's cell as it was.", "The energies of the metals with a U, and of O₂, F₂ and Cl₂, each have a shift that is fitted to measured formation enthalpies.", "The states at the Fermi level are averaged over about 0.1 eV.", "A label such as Ba1 counts that element's sites, in the structure's order.", "The formation energy is relative to bcc Ba, Fe's fitted energy and O₂'s fitted energy.", "The relaxed crystal is itself among the listed phases, one from the Materials Project.", "r²SCAN+U can choose the wrong magnetic order, or give one to a crystal that really has none."], "caution": "Some of these results are doubtful; see the notes after them.", "structure": {"cell": {"a": 5.665, "c": 13.858}, "sites": [["Ba", "2b", 0, 0, 0.25], ["Ba", "4f", "1/3", "2/3", 0.0903], ["Fe", "2a", 0, 0, 0], ["Fe", "4f", "1/3", "2/3", 0.6554], ["O", "6h", 0.5188, 0.0376, 0.25], ["O", "12k", 0.1685, 0.337, 0.5815]], "relaxed_in": "r²SCAN+U (U = 2.5 eV on Fe)", "before_relaxation": {"source": "a calculated one from the Materials Project", "space_group": "P6_3/mmc", "cell": {"a": 5.644, "c": 13.69}, "sites": [["Ba", "2b", 0, 0, 0.25], ["Ba", "4f", "1/3", "2/3", 0.0905], ["Fe", "2a", 0, 0, 0], ["Fe", "4f", "1/3", "2/3", 0.6559], ["O", "6h", 0.5223, 0.0446, 0.25], ["O", "12k", 0.1724, 0.3448, 0.5833]]}}, "values": {"formation_energy_eV_per_atom": -2.186, "energy_above_hull_meV_per_atom": 21, "band_gap_eV": 0.0, "states_at_fermi_level_per_eV_per_atom": 0.21, "unenhanced_sommerfeld_coefficient_mJ_per_K2_per_mol_of_atoms": 0.49, "density_g_per_cm3": 6.24, "volume_Å3_per_atom": 12.84, "magnetic_order": "antiferromagnetic", "kind_of_order_is_decided_in_this_method": false, "net_moment_μB_per_formula_unit": 0.0, "dimensions_of_bonding": 3, "is_polar": false, "nearest_neighbours_Å": {"Fe–O": 1.91, "Ba–O": 2.84}, "neighbours": {"Ba1": "12 O (6 at 2.84 and 6 at 2.86 Å) [BaO₁₂ anticuboctahedron]", "Ba2": "12 O (6 at 2.84, 3 at 2.87 and 3 at 2.88 Å) [BaO₁₂ cuboctahedron]", "Fe1": "6 O at 2.00 Å [FeO₆ octahedron]", "Fe2": "6 O (3 at 1.91 and 3 at 1.96 Å) [FeO₆ octahedron, angles 80 to 94°]", "O1": "2 Fe at 1.96 Å (84° apart) and 4 Ba (2 at 2.84 and 2 at 2.87 Å)", "O2": "2 Fe at 1.91 and 2.00 Å (178° apart) and 4 Ba (2 at 2.84, 1 at 2.86 and 1 at 2.88 Å)"}, "shortest_distances_of_other_pairs_Å": {"Fe–Fe": 2.62, "Ba–Fe": 3.39, "Ba–Ba": 3.95}, "lowest_mixture_of_other_formulas": [{"formula": "BaFe2O4", "space_group": "Cmc2_1", "share_of_atoms": 0.7, "formation_energy_eV_per_atom": -2.172, "structure_is_from": "the Materials Project"}, {"formula": "BaO2", "space_group": "I4/mmm", "share_of_atoms": 0.3, "formation_energy_eV_per_atom": -2.186, "structure_is_from": "the Materials Project"}], "energy_above_that_mixture_meV_per_atom": -10}, "measured": ["Measured on BaFeO3 (perovskite type): density 6.303 g/cm³ (X-ray cell volume).", "Measured on BaFeO3 (cubic perovskite, Pm-3m): saturation moment per atom 0.7 μB (powder, in a saturating field, magnetisation).", "Measured on BaFeO3 (R3m): volume 13.08 Å³/atom (293 K, diffraction)."], "notes_on_the_results": {"notes": ["Through its 12 O, Ba1 shares faces with 6 Ba and 8 Fe, and corners with 12 Ba. Through its 12 O, Ba2 shares faces with 7 Ba and 7 Fe, and corners with 9 Ba and 3 Fe. Through its 6 O, Fe1 shares faces with 8 Ba, and corners with 6 Fe (Fe–O–Fe 178°). Through its 6 O, Fe2 shares faces with 7 Ba and 1 Fe, and corners with 3 Ba and 3 Fe (Fe–O–Fe 178°).", "The crystal lies 21 meV per atom above another structure of this formula, in space group R3m. That structure has a formation energy of −2.208 eV per atom and 13.2 Å³ per atom, and is listed with 20 atoms in its primitive cell. On its own mesh of k-points, that structure's gap is 0.9 eV in r²SCAN+U (a full calculation may find another magnetic order, and a gap that differs by about 1 eV). The Materials Project or the COD lists a sample in that space group.", "The magnetic order is undecided, since the lowest states are too close to rank with confidence.", "The Fe ions lie on a symmetry axis and, by a rough count from the net moment, may have their d level partly filled, and no run started from a Jahn–Teller distortion that alternates from ion to ion. So r²SCAN+U could have missed a gap that needs such a distortion, or an order of the orbitals or charges.", "Occupations of the d shells' natural orbitals, out of 1 for each spin, with U = 2.5 eV on Fe: Fe1, majority 1.00 × 3, 0.94 × 2 and minority 0.25 × 2, 0.14 × 3; Fe2, majority 1.00 × 3, 0.84 × 2 and minority 0.33 × 2, 0.17 × 2, 0.16.", "The electrons with a U may settle in several states, and this is the lowest that a search found in this cell.", "It has no gap, as the valence and conduction bands overlap, by at least 0.23 eV.", "The crystal comes out as a metal with its U, which suits insulators: a U favours moments, and an order of charges or orbitals that would open a gap can be missed."]}, "run_times": {"relaxation_and_ground_state": ["The learned potential PET-OMat, first guess at the structure, which DFT may not use (30 atoms): 10 s on 4 vCPUs (AMD EPYC).", "r²SCAN+U single point, 14 runs (30 atoms): from 21 s (108 k-points, light settings) to 84 s (32 k-points, spin-polarised) on 4 vCPUs (AMD EPYC), summing to 12 min.", "r²SCAN+U single point, 24 runs (spin-polarised): from 13 s (30 atoms, 108 k-points, light settings) to 1.7 min (120 atoms, 36 k-points, light settings) on 16 vCPUs (AMD EPYC), summing to 12 min.", "r²SCAN+U search for the lowest filling of the orbitals, 2 runs (30 atoms, 18 k-points, spin-polarised, light settings): 27 s to 7.0 min each on 4 vCPUs (AMD EPYC).", "r²SCAN+U relaxation, 6 runs (30 atoms, 147 k-points, spin-polarised): from 32 s (5 steps) to 2.4 min (13 steps) on 16 vCPUs (AMD EPYC), summing to 7.0 min.", "r²SCAN+U single point with band energies, 3 runs (30 atoms, 324 k-points, spin-polarised): from 35 s (bands at 15 k-points) to 66 s (bands at 99 k-points) on 16 vCPUs (AMD EPYC), summing to 2.4 min.", "Together these used 7.0 vCPU-hours."]}}